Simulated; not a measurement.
{"formula": "C9H4CoN2O4", "space_group": "P2_1/c", "property": "refractive index and optical absorption", "method": {"name": "r²SCAN+rVV10 by independent particles, moved to HSE06's gap, without excitons, local fields, phonons or spin–orbit coupling", "program": "dft", "known_error": "We have no test on magnets, and in our tests on 54 other crystals with direct gaps over 1.2 eV, it missed the refractive index measured below the gap by 3% on average."}, "notes": ["The onsets share the error of HSE06's gap. In our tests on 44 magnetic insulators of 3d metals, HSE06 missed the measured gap, mostly an edge of absorption, by 0.7 eV on average, and was usually too wide.", "The remaining notes are on the crystal's structure and ground state.", "Without a U, the gap in r²SCAN+rVV10 of a compound with moments on an open d shell can be several times too narrow.", "r²SCAN+rVV10 can choose the wrong magnetic order, or give one to a crystal that really has none."], "caution": "Some of these results are doubtful; see the notes after them.", "values": {"refractive_index_at_long_wavelengths": 1.81, "electronic_permittivity": 3.28, "refractive_index_at_589_nm": 1.85, "refractive_index_at_589_nm_by_polarisation": {"at 15° from c": 1.69, "along b": 1.82, "at 48° from a": 2.02}, "birefringence_at_long_wavelengths": 0.306, "birefringence_at_589_nm": 0.335, "abbe_number": 32, "onset_of_direct_absorption_at_1_per_μm_eV": 4.22, "onset_above_band_gap_eV": 0.16, "onset_of_direct_absorption_at_10_per_μm_eV": 5.24, "direct_absorption_at_589_nm_per_μm": 0, "efficiency_of_an_ideal_solar_cell_0.5_μm_thick_by_direct_absorption_percent": 0.0}, "structure": {"cell": {"a": 9.899, "b": 5.936, "c": 15.555, "beta": 122.48}, "sites": [["Co", "4e", 0.0808, 0.2217, 0.3273], ["C", "4e", 0.1287, 0.5926, 0.4681], ["C", "4e", 0.1854, 0.052, 0.7029], ["C", "4e", 0.2524, 0.6196, 0.8058], ["C", "4e", 0.3487, 0.0984, 0.04], ["C", "4e", 0.3503, 0.5028, 0.2901], ["C", "4e", 0.3788, 0.6019, 0.5964], ["C", "4e", 0.3803, 0.7074, 0.3439], ["C", "4e", 0.4693, 0.243, 0.5714], ["C", "4e", 0.472, 0.1525, 0.8179], ["O", "4e", 0.071, 0.0591, 0.7218], ["O", "4e", 0.1381, 0.6223, 0.7135], ["O", "4e", 0.1609, 0.0936, 0.6182], ["O", "4e", 0.2666, 0.0286, 0.3688], ["N", "4e", 0.1898, 0.098, 0.9591], ["N", "4e", 0.2364, 0.7172, 0.548], ["H", "4e", 0.0066, 0.6465, 0.4181], ["H", "4e", 0.2126, 0.6324, 0.0701], ["H", "4e", 0.4467, 0.084, 0.5323], ["H", "4e", 0.4497, 0.1921, 0.2757]], "relaxed_in": "r²SCAN+rVV10", "starting_structure": "a measured one from the Crystallography Open Database"}, "ground_state": {"method": "r²SCAN+rVV10", "program": "dft", "energy_above_hull_meV_per_atom": 174, "magnetic_order": "antiferromagnetic"}, "notes_on_the_results": {"notes": ["Every transition is moved up by 2.34 eV, which makes the least direct gap 4.21 eV, as in HSE06. The band gap in HSE06 is 4.06 eV, and without phonons nothing is absorbed between the two.", "The transition across r²SCAN+rVV10's least direct gap, at Γ, is weak: its Kane energy 2|p|²/m is 0.02 eV, as a mean over polarisations. That is summed over the 2 transitions within about 0.03 eV of the lowest. The first transition at that point whose mean Kane energy is 1 eV or more lies 2.02 eV higher.", "The polarisations' onsets lie close together: their spread, from where one reaches 1 per μm to where all do, is 0.04 eV.", "Up to 11 eV, the mean ε₂, smoothed by 0.1 eV, has peaks of 1.1 at 5.4 eV, 7.2 at 6.5 eV, 1.9 at 9.2 eV and 2.2 at 10.7 eV.", "The shift exceeds the gap that it corrects, so the strength of the absorption near the edge is uncertain. Where that absorption is strong, the index is uncertain too, even at long wavelengths. In a magnet one shift for all transitions is crude, and those within an ion's own shell, which colour many such crystals, are missing. Local fields would lower the index and the absorption most for light polarised perpendicular to its layers. In our tests on four layered semiconductors, that index less the one within the layers was 0.2 to 0.6 too high, so a large birefringence may be half the real one, and a small one many times too small or of the wrong sign."]}, "run_times": {"this_property": ["HSE06 single point with band energies (80 atoms, 12 k-points, bands at 7 k-points, spin-polarised): 3.0 min on 32 vCPUs (AMD EPYC).", "r²SCAN+rVV10 single point with independent-particle optics (80 atoms, 60 k-points, 30-point k-mesh for the optics, 391 bands, k·p interpolation between the k-points, spin-polarised): 4.2 min on 16 vCPUs (AMD EPYC).", "r²SCAN+rVV10 single point with independent-particle optics (80 atoms, 60 k-points, 1 k-point for the optics, 123 empty bands, spin-polarised): 8.7 min on 16 vCPUs (AMD EPYC).", "Together these used 5.1 vCPU-hours."]}}